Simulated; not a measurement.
{"formula": "SrSn8", "space_group": "I4/mmm", "property": "Mössbauer parameters", "of": {"nucleus": "119Sn"}, "method": {"name": "r²SCAN", "program": "dft", "known_error": "In our tests its isomer shifts missed 27 measured ones by 0.12 mm/s on average, and its splittings were typically a quarter off, and too large for tin(II)."}, "notes": ["The parameters are for atoms at rest. Velocities are for the γ ray of 23.87 keV. The splitting has the sign of eQVzz, for the excited level's tabulated quadrupole moment Q of −132 mb (Stone, IAEA, INDC(NDS)-0833, 2021). A site's number counts its element's sites in the structure's order.", "The isomer shift is against CaSnO₃ or SnO₂, from the density at the nucleus by a straight line that is fitted to the measured shifts of 27 sites. How well it ranks similar crystals hasn't been tested.", "Spin–orbit coupling is left out, which can move the gradients at and beside Sn. In our tests it moved some heavy elements' by next to nothing, and Bi's in Bi₂Se₃ by over half.", "The remaining notes are on the crystal's structure and ground state.", "r²SCAN puts grey tin, the reference for Sn, about 0.1 eV per atom too far below white tin, the metal (against the real difference in Mehl et al., arXiv:2010.07168). So a metal's formation energy can be about 0.1 eV too high for each Sn atom, as our fit to measured intermetallics also finds, with a wide scatter. That changes its energy above the hull only where elemental Sn is a competing phase."], "caution": "The crystal's structure or ground state is in some doubt; see the notes after the results.", "structure": {"cell": {"a": 11.093, "c": 4.196}, "sites": [["Sr", "2a", 0, 0, 0], ["Sn", "8h", 0.318, 0.318, 0], ["Sn", "8i", 0.3403, 0, 0]], "relaxed_in": "r²SCAN", "starting_structure": "a calculated one from the Alexandria database"}, "values": {"sites": {"Sn1": {"isomer_shift_mm_per_s": 2.64, "quadrupole_splitting_mm_per_s": -1.24, "Vzz_1e21_V_per_m2": 14.3, "asymmetry": 0.56, "Vzz_axis": "at right angles to c"}, "Sn2": {"isomer_shift_mm_per_s": 2.92, "quadrupole_splitting_mm_per_s": -0.32, "Vzz_1e21_V_per_m2": 3.65, "asymmetry": 0.62, "Vzz_axis": "at right angles to c (towards a neighbouring Sn)"}}, "mean_isomer_shift_mm_per_s": 2.78}, "ground_state": {"method": "r²SCAN", "program": "dft", "energy_above_hull_meV_per_atom": 215, "magnetic_order": "none"}, "notes_on_the_results": {"notes": ["At Sn2, a coarser mesh of k-points changes the quadrupole splitting by 0.02 mm/s.", "By Löwdin's projections, Sn1's valence shell holds 1.58 s and 2.43 p electrons, of which the p orbital along the axis of Vzz holds 0.72 electrons, and the two across it 0.86 each on average; Sn2's valence shell holds 1.69 s and 2.29 p electrons, of which the p orbital along the axis of Vzz holds 0.73 electrons, and the two across it 0.78 each on average. These counts move charge from anions to cations, so they compare only between sites with like neighbours, and to about 0.03 electron. In our tests an imbalance of under 0.2 electron followed the gradient poorly. In a few test crystals an s electron was worth about +3.6 mm/s of shift, and a p electron −0.4.", "The remaining notes are on the crystal's structure and ground state.", "The crystal's relaxation moved far from the starting structure."]}, "run_times": {"this_property": ["r²SCAN single point with electric field gradients (9 atoms, 1,536 k-points): 28 s on 16 vCPUs (Intel Xeon).", "r²SCAN single point with electric field gradients (9 atoms, 768 k-points): 26 s on 4 vCPUs (Intel Xeon).", "r²SCAN single point (9 atoms, 375 k-points): 40 s on 4 vCPUs (Intel Xeon).", "Together these used 12 vCPU-minutes."]}}